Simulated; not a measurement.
{"formula": "LaPt2Si2", "space_group": "P4/nmm", "property": "phonon-limited electrical resistivity", "method": {"name": "An attempt at harmonic phonons and their coupling to the electrons by linear response in PBEsol, with spin–orbit coupling, and then at the Boltzmann equation, whose result our own script scales to the converged plasma energy", "program": "dft"}, "notes": ["The second relaxation has no spin–orbit coupling.", "It's in PBEsol since we don't run r²SCAN's linear response with spin–orbit coupling."], "caution": "Some of these results are doubtful; see the notes after them.", "structure": {"origin_choice": 2, "cell": {"a": 4.311, "c": 9.848}, "sites": [["La", "2c", 0.25, 0.25, 0.2565], ["Pt", "2a", 0.75, 0.25, 0], ["Pt", "2c", 0.25, 0.25, 0.6198], ["Si", "2b", 0.75, 0.25, 0.5], ["Si", "2c", 0.25, 0.25, 0.8718]], "relaxed_in": "r²SCAN", "starting_structure": "a calculated one from the Materials Project"}, "values": {"resistivity_300K_microohm_cm": null}, "ground_state": {"method": "r²SCAN", "program": "dft", "energy_above_hull_meV_per_atom": 0, "magnetic_order": "none"}, "notes_on_the_results": {"notes": ["No value is given. Its phonons are real at the calculated wavevectors but come out imaginary between them, as they do in a crystal that is nearly unstable, or on a mesh that is too coarse. There were 2 runs, in which the phonons' mesh, the k-points and the Fermi surface's mesh stood for supercells of the following widths. At 12, 36 and 97 Å, a calculated phonon was imaginary, at 0.7i meV. At 16, 31 and 93 Å, some phonons came out imaginary between the calculated wavevectors, and λ was 1.49. No larger mesh was tried, by our limits on a calculation's memory and time.", "The run's numbers follow all the same. They may be far off.", "The DFT code relaxed the crystal again in PBEsol, where its volume is 2.2% smaller. Linear response gave its harmonic phonons and their coupling to the electrons, with spin–orbit coupling, on a mesh that stands for a supercell 16 Å wide. The electrons' smearing of 0.4 eV, with which the phonons were calculated, can hide a weak charge-density wave. For the sums over the Fermi surface, the phonons and their coupling were interpolated onto a much denser mesh.", "By the Boltzmann equation, phonons give a perfect crystal 83.0 μΩ cm at 300 K, as the inverse of its mean conductivity. It is 62.0 in the plane of a and b, and 256 along c.", "Carriers, in PBEsol: a plasma energy of 4.05 eV, 0.59 states per eV per atom at the Fermi level, and a root mean square speed of 0.44 × 10⁶ m/s. The plasma energy is a root mean square over directions. It is 4.75 in the plane of a and b, and 2.04 along c. The density of states is averaged over much less than 0.1 eV, and a mean over that range differs from it.", "Scattering: λ = 1.49, and λ_tr = 1.73 with each collision counted by how much it turns the current. Half of λ_tr comes from phonons under 3.8 meV. Phonons this soft may be real, or too soft. In our test, r²SCAN gave Cd such phonons, and two to three times its measured resistivity. The lifetime, by Drude's formula, is 3.59 fs.", "In μΩ cm, the resistivity is 1207 λ_tr over the square of the plasma energy in eV, times 0.98 for how fully 300 K excites the phonons, and times 0.66 for the rest: the current favours the states that scatter least, and the bands change within kT of the Fermi level. With only the temperature and the phonons' excitation changed, as in Ziman's formula, it rises by 0.345% per K at 300 K, and falls to 18.6 μΩ cm at 77 K, where that formula errs high. Half of the resistivity at 77 K comes from phonons under 3.3 meV.", "The mean free path, weighted by the current, is 2.12 nm. That is so short that a real crystal's resistivity would begin to saturate, below this value. A square wire 8 nm wide along a, the best of three directions at right angles, would have 73.7 μΩ cm, if its walls scatter every electron diffusely. Wires in other directions may differ: in our two tests on cubic metals, they gave up to 7% more in NiAl, and about twice as much in ReO₃.", "By Drude's formula, the resistivity is scaled from the plasma energy on the Fermi surface's mesh to the converged one. The mean free path isn't scaled, and its change with the mesh isn't given. With an eighth of the points on the mesh for the Fermi surface, the resistivity comes out 3% lower, and changes by up to 3% along single directions, and the wire's differs by 3%. The full mesh's density of states is within 3% of the converged one. These numbers are from the run at 16, 31 and 93 Å. At q = (0, 0, 0.5), q = (0.5, 0, 0.5) and q = (0.5, 0.5, 0.5) in the reciprocal axes of the cell that is given, where a distortion would double the primitive cell, the phonons are merely interpolated, so an instability there could be missed. The usual correction of the interpolated phonons, from a finer mesh of k-points, couldn't be had, so they are interpolated plainly, which can put λ a fifth or more off.", "Its λ is over 1.3, and one so large is often overstated. In our test, three compounds with one got about two to three times the λ that measurements give. The resistivity rises with λ."], "on_the_method": {"known_error": "In our tests on 16 heavy metals it gave 0.6 to 1.3 times the measured resistivities, and typically 0.85 times. Those runs had passed the checks that this one failed."}}, "run_times": {"this_property": ["PBEsol single point, 2 runs (10 atoms): 6 s (64 k-points) and 11 s (486 k-points) on 4 vCPUs (AMD EPYC).", "PBEsol relaxation (10 atoms, 196 k-points, 6 steps): 14 s on 4 vCPUs (AMD EPYC).", "PBEsol+SOC DFPT electron–phonon coupling with its ground state, Boltzmann resistivity and Eliashberg equations, completed despite an imaginary phonon (10 atoms, 216 k-points, 8-point q-mesh, 4,096-point fine k- and q-mesh): 2.1 h on 60 vCPUs (Intel Xeon).", "PBEsol+SOC DFPT electron–phonon coupling with its ground state, Boltzmann resistivity and Eliashberg equations (10 atoms, 128 k-points, 16-point q-mesh, 3,456-point fine k- and q-mesh): 48 min on 60 vCPUs (Intel Xeon).", "Together these used 171 vCPU-hours."]}}